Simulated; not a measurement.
{"formula": "Sb2Se3", "space_group": "R-3c", "property": "surface energy and band edges", "of": {"face": "(0 1 -1 2)", "termination": "Se, with Sb at 0.57 Å beneath it as cut"}, "method": {"name": "r²SCAN+rVV10 on a slab, with HSE06 for the band edges that are marked so", "program": "dft", "known_error": "In our tests on ten faces, ionisation energies were on average 0.4 eV off in HSE06 and 0.8 in r²SCAN, and up to 1.1 and 1.7 too low (MgO), and seven faces' affinities 0.3 and 0.4 eV off on average, and up to 0.9 and 1.2; the surface energy is untested."}, "notes": ["The cut breaks 7.1 Sb–Se (2.97 Å) bonds per nm², for the two new faces together.", "The slab is bare and stoichiometric. A learned potential (PET-OMat) chose its cut and starting positions, from which r²SCAN+rVV10 relaxed it, with its middle held. A reconstruction may have been missed.", "The remaining notes are on the crystal's structure and ground state.", "The ground state's two gaps alone don't show whether spin–orbit coupling has inverted the bands."], "caution": "Some of these results are doubtful; see the notes after them.", "structure": {"cell": {"a": 7.324, "c": 19.223}, "sites": [["Sb", "12c", 0, 0, 0.1577], ["Se", "18e", 0.2922, 0, 0.25]], "relaxed_in": "r²SCAN+rVV10", "starting_structure": "a calculated one from the Alexandria database", "slab": {"atoms": 40, "thickness_A": 21.2, "surface_cell": {"a": 7.32, "b": 7.68, "gamma": 90.0}}}, "values": {"surface_energy_J_per_m2": 0.18, "ionisation_energy_eV": 4.48, "electron_affinity_eV": 4.38, "ionisation_energy_hse06_eV": 4.59, "electron_affinity_hse06_eV": 4.25, "gap_at_face_eV": 0.11, "tensile_surface_stress_averaged_over_directions_N_per_m": 0.2, "outer_atoms_move_out_from_slab_middle_A": {"Se": 0.03}}, "measured": ["Measured on Sb2Se3 (Pnma): electron affinity 4.15 eV.", "Measured on Sb2Se3 (orthorhombic, Pbnm setting, Pnma): ionisation energy 5.13 eV ((100) face, XPS valence band edge and secondary electron cut-off)."], "ground_state": {"method": "r²SCAN+rVV10", "program": "dft", "energy_above_hull_meV_per_atom": 115, "magnetic_order": "none"}, "notes_on_the_results": {"notes": ["The values leave out spin–orbit coupling, which takes the crystal's gap from 0.11 to 0.07 eV, and can move both band edges. If it inverts the bands, the real face may have states that cross the gap.", "The remaining notes are on the crystal's structure and ground state.", "The crystal lies 115 meV per atom above another structure of this formula, a measured one (COD 1537807) in space group Pnma, whose strongest bonds, judged by their lengths, form chains.", "In r²SCAN+rVV10, a gap as narrow as this crystal's is often half the real one, or less."]}, "run_times": {"this_property": ["The learned potential PET-OMat, first guess at the structure, which DFT may not use (10 atoms): 9 s on 4 vCPUs (AMD EPYC).", "The learned potential PET-OMat, screening and relaxations of candidate slabs, 3 runs (at most 128 atoms): from 27 s (1 face) to 4.9 min (13 faces) on 16 vCPUs (AMD EPYC), summing to 6.4 min.", "r²SCAN+rVV10 relaxation in a fixed cell, 8 runs (cell with vacuum): from 12 s (20 atoms, 16 k-points, 5 steps) to 2.8 min (80 atoms, 6 k-points, 10 steps) on 16 vCPUs (AMD EPYC), summing to 7.0 min.", "r²SCAN+rVV10 single point, 7 runs (cell with vacuum): from 12 s (30 atoms, 16 k-points) to 94 s (80 atoms, 9 k-points) on 16 vCPUs (AMD EPYC), summing to 4.0 min.", "r²SCAN+rVV10 single point, 7 runs: from 16 s (10 atoms, 96 k-points) to 31 s (10 atoms, 126 k-points) on 4 vCPUs (AMD EPYC), summing to 2.5 min.", "r²SCAN+rVV10 single point with band energies, 4 runs (cell with vacuum): from 18 s (30 atoms, 16 k-points, bands at 8 k-points) to 3.1 min (80 atoms, 9 k-points, bands at 14 k-points) on 16 vCPUs (AMD EPYC), summing to 4.5 min.", "r²SCAN+rVV10 single point with band energies (10 atoms, 4×4×4 k-mesh, bands at 1 k-point): 10 s on 4 vCPUs (AMD EPYC).", "HSE06 single point with band energies, 4 runs (10 atoms, 4×4×4 k-mesh): from 42 s (bands at 4 k-points) to 53 s (bands at 11 k-points) on 16 vCPUs (AMD EPYC), summing to 3.1 min.", "HSE06 single point, 3 runs (9 k-points, cell with vacuum): from 35 s (20 atoms) to 1.9 min (30 atoms) on 16 vCPUs (AMD EPYC), summing to 3.1 min.", "Together these used 7.7 vCPU-hours.", "These runs were for 4 cuts of its faces together."]}}